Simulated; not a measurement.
{"formula": "SrMnAl3", "space_group": "Pm-3m", "property": "magnetic moments under pressure", "method": {"name": "r²SCAN, from cells of slightly less and more volume with the shape and atoms relaxed, at 0 K", "program": "dft", "known_error": "In our tests of r²SCAN on three strongly magnetic metals, the net moment's fall with pressure was within 12% of the measured one in two of them, but three times too small in YFe₂, and in 29 crystals whose d ln m/d ln V was 1 or more, another meta-GGA found no magnetic order in half, and typically differed by a factor of two in the rest."}, "notes": ["The remaining notes are on the crystal's structure and ground state.", "r²SCAN can give a metal moments that are too large, or that the real one lacks, and can choose the wrong order."], "values": {"log_moment_slope_with_log_volume": 2.64, "hydrostatic_bulk_modulus_GPa": 54.4}, "structure": {"cell": {"a": 4.726}, "sites": [["Sr", "1a", 0, 0, 0], ["Mn", "1b", 0.5, 0.5, 0.5], ["Al", "3c", 0, 0.5, 0.5]], "relaxed_in": "r²SCAN", "starting_structure": "a calculated one from the Alexandria database"}, "ground_state": {"method": "r²SCAN", "program": "dft", "energy_above_hull_meV_per_atom": 139, "magnetic_order": "antiferromagnetic"}, "notes_on_the_results": {"notes": ["With 2% less and more volume (steps of 0.02 in ln V), and the shape and atoms relaxed, in the same magnetic order, the pressure changes by +1.13 and −1.04 GPa, which is a bulk modulus of 54.4 GPa.", "The integral of the spin density's size, which is 0.55 μB per atom, changes by −5.41% when squeezed and by +5.17% when stretched, so d ln m/d ln V is 2.64."]}, "run_times": {"this_property": ["r²SCAN relaxation in a fixed cell, 3 runs (10 atoms, 432 k-points, spin-polarised, 1 step): 6 to 18 s each on 16 vCPUs, summing to 31 s."]}}